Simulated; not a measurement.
{"formula": "Mo2Ni6Cu", "space_group": "P4_2/mnm", "property": "orbital make-up of the electronic states", "method": {"name": "r²SCAN, with Löwdin's projections of the states", "program": "our DFT code", "known_error": "In our tests on 61 crystals, our DFT code and VASP agreed within 0.05 eV on a centre and 1 point on a share nine times in ten, but another choice of orbitals often changes a share by 10 to 60% of itself, and typically moves a centre by 0.1 eV, or by 0.3 for an early metal's d and 0.7 for a metal's p."}, "notes": ["Our DFT code projects the states on free atoms' orbitals, made orthogonal by Löwdin's method, and our own script averages over energy, so counts and shares are approximate.", "A shell's centre is the mean energy of the middle 80% of its filled states, over all its element's atoms, and its marks are the means around their 10% and 90% points. Its count includes its share of the bonds, so a formally empty shell has one too.", "Energies are from the Fermi level, and states are counted down to −12 eV, or −17 for Mo 4d. A shell may have gaps between its marks, so its centre is a mean and needn't be a level. Weight in a distant band can pull a mark far out, and the centre too.", "Densities of states are of both spins, and are converged to about 5%, except beside narrow peaks and in dips. Those at the Fermi level are averaged over about 0.1 eV, so beside a steep edge they take in its tail.", "The rest of the states lies in shells that aren't named, such as most elements' outer s, or in no orbital, as between the atoms. Most metals' empty p shells aren't projected on, so their neighbours' counts and shares take in part of that weight."], "structure": {"cell": {"a": 7.643, "c": 3.567}, "sites": [["Mo", "4f", 0.3229, 0.3229, 0], ["Ni", "4g", 0.3384, 0.6616, 0], ["Ni", "8i", 0.0037, 0.6686, 0], ["Cu", "2a", 0, 0, 0]], "relaxed_in": "r²SCAN", "starting_structure": "a calculated one from the Alexandria database"}, "values": {"filled_shells": {"Mo 4d": {"electrons_per_atom": 5.4, "centre_eV": -3.35, "lower_mark_eV": -5.4, "upper_mark_eV": -0.7}, "Ni 3d": {"electrons_per_atom": 8.8, "centre_eV": -2.22, "lower_mark_eV": -4.1, "upper_mark_eV": -0.8}, "Cu 3d": {"electrons_per_atom": 9.7, "centre_eV": -3.48, "lower_mark_eV": -4.8, "upper_mark_eV": -1.7}}, "states_at_the_fermi_level_per_eV_per_atom": 0.5, "mean_states_per_eV_per_atom_in_ranges_from_the_fermi_level": {"−1.5 to 0 eV": 1.43, "−0.3 to 0 eV": 0.84, "0 to 0.3 eV": 0.44, "0 to 1.5 eV": 0.85}, "shares_at_the_fermi_level_percent": {"Ni 3d": 61, "Mo 4d": 25, "Cu 3d": 4, "the rest": 10}, "states_at_the_fermi_level_per_eV_per_atom_of_its_element": {"Mo 4d": 0.56, "Ni 3d": 0.46, "Cu 3d": 0.16}}, "ground_state": {"method": "r²SCAN", "program": "our DFT code", "energy_above_hull_meV_per_atom": 49, "magnetic_order": "none"}, "notes_on_the_results": {"notes": ["Within 1.5 eV of the Fermi level the density of states, per eV and atom and averaged over about 0.1 eV, is highest (2.30) at the lower end of that range. Within 1.5 eV of the Fermi level it is lowest (0.33) at +0.10 eV."]}, "run_times": {"this_property": ["Our DFT code, r²SCAN single point with density of states (18 atoms, 250 k-points, 1,458-point k-mesh for the density of states): 65 s on 16 vCPUs (Intel Xeon)."]}}